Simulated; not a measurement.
{"formula": "Cu3Ta14S24", "space_group": "P1", "property": "Bader charges", "method": {"name": "r²SCAN, with Bader's analysis of the density", "program": "our DFT code", "known_error": "In our tests on over 100 crystals, our DFT code's and VASP's mean charges of an element differed by 0.01 e in the median, and by about 0.3 e at most, in perchlorates, where our DFT code's match a calculation with all the electrons."}, "notes": ["Sites are numbered by element in the order of the structure's list, and are given only where an element's atoms differ by 0.05 e or more.", "A Bader charge is not an oxidation state: in a salt it's usually smaller, and in an alloy it also counts how the atoms share the space.", "Our own script averages the atoms' charges, and gives any maximum of the density on a bond between two like atoms of a non-metal or metalloid to those atoms.", "Electrons between the atoms, as in an electride, count as an atom's unless the density has a maximum there.", "The values leave out spin–orbit coupling."], "structure": {"cell": {"a": 6.664, "b": 8.798, "c": 12.966, "alpha": 92.33, "beta": 97.87, "gamma": 101.36}, "sites": [["Cu", "1a", 0, 0, 0], ["Cu", "1a", 0.1706, 0.6604, 0.0008], ["Cu", "1a", 0.5863, 0.4341, 0.9281], ["Ta", "1a", 0.0243, 0.4079, 0.7141], ["Ta", "1a", 0.0681, 0.0154, 0.2172], ["Ta", "1a", 0.1995, 0.0776, 0.7102], ["Ta", "1a", 0.228, 0.6876, 0.222], ["Ta", "1a", 0.3618, 0.7428, 0.7065], ["Ta", "1a", 0.3899, 0.3508, 0.2188], ["Ta", "1a", 0.5196, 0.4147, 0.7117], ["Ta", "1a", 0.561, 0.0198, 0.215], ["Ta", "1a", 0.6485, 0.0672, 0.4651], ["Ta", "1a", 0.6901, 0.0778, 0.7137], ["Ta", "1a", 0.7328, 0.6905, 0.2209], ["Ta", "1a", 0.8509, 0.7371, 0.7079], ["Ta", "1a", 0.8939, 0.3512, 0.2156], ["Ta", "1a", 0.9389, 0.3618, 0.4646], ["S", "1a", 0.0412, 0.6129, 0.5861], ["S", "1a", 0.0452, 0.8112, 0.3416], ["S", "1a", 0.1168, 0.6466, 0.8295], ["S", "1a", 0.1364, 0.4468, 0.0964], ["S", "1a", 0.203, 0.4739, 0.3437], ["S", "1a", 0.2089, 0.2855, 0.5882], ["S", "1a", 0.2757, 0.3073, 0.8353], ["S", "1a", 0.3116, 0.1212, 0.0936], ["S", "1a", 0.3777, 0.1435, 0.3411], ["S", "1a", 0.3837, 0.9554, 0.584], ["S", "1a", 0.4488, 0.9757, 0.8316], ["S", "1a", 0.4767, 0.7851, 0.0973], ["S", "1a", 0.5416, 0.6171, 0.5861], ["S", "1a", 0.5455, 0.8156, 0.3437], ["S", "1a", 0.6159, 0.6526, 0.8339], ["S", "1a", 0.6362, 0.4538, 0.0992], ["S", "1a", 0.7012, 0.2916, 0.5899], ["S", "1a", 0.7057, 0.4748, 0.3403], ["S", "1a", 0.7844, 0.3102, 0.8356], ["S", "1a", 0.8012, 0.1192, 0.094], ["S", "1a", 0.8811, 0.955, 0.5894], ["S", "1a", 0.8853, 0.1374, 0.3391], ["S", "1a", 0.9502, 0.9751, 0.8292], ["S", "1a", 0.9656, 0.7792, 0.0941]], "relaxed_in": "r²SCAN", "starting_structure": "a calculated one from the Materials Project"}, "values": {"mean_charges_e": {"Cu": 0.57, "Ta": 1.65, "S": -1.04}, "charges_of_unlike_sites_e": {"Ta1": 1.63, "Ta2": 1.61, "Ta3": 1.66, "Ta4": 1.65, "Ta5": 1.69, "Ta6": 1.65, "Ta7": 1.61, "Ta8": 1.64, "Ta9": 1.67, "Ta10": 1.66, "Ta11": 1.68, "Ta12": 1.69, "Ta13": 1.64, "Ta14": 1.67, "S1": -1.07, "S2": -0.97, "S3": -1.0, "S4": -0.99, "S5": -1.07, "S6": -1.1, "S7": -0.98, "S8": -0.98, "S9": -1.09, "S10": -1.07, "S11": -0.95, "S12": -0.99, "S13": -0.97, "S14": -1.07, "S15": -0.98, "S16": -0.99, "S17": -1.21, "S18": -1.09, "S19": -0.99, "S20": -0.98, "S21": -1.09, "S22": -1.2, "S23": -0.99, "S24": -1.02}, "mean_basin_volumes_Å3": {"Cu": 13.5, "Ta": 13.3, "S": 21.3}}, "ground_state": {"method": "r²SCAN", "program": "our DFT code", "energy_above_hull_meV_per_atom": 0, "magnetic_order": "none"}, "run_times": {"this_property": ["Our DFT code, r²SCAN single point with Bader charges (41 atoms, 140 k-points): 4.6 min on 16 vCPUs (Intel Xeon)."]}}